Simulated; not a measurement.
{"formula": "Sr3Sn2O7", "space_group": "Cmcm", "property": "point defect", "of": {"defect": "Sn vacancy"}, "method": {"name": "r²SCAN supercell at one k-point, searched from several starting structures in PBEsol, corrected for its size, and set against HSE06's band edges", "program": "VASP 6.6.1, with our DFT code for the band edges and the permittivity, and pydefect 0.10.1 for the correction", "known_error": "This sort of defect wasn't checked systematically, but donors' levels deeper than 0.1 eV were 0.4 eV from measured ones on average, and anion vacancies' 0.6 eV; formation energies were 0.5 eV off for Schottky and Frenkel pairs, nearly all in halides, and a like calculation of neutral oxygen vacancies was 0.8 eV off."}, "notes": ["Only the nearest neighbours are listed, so longer bonds may be left out.", "The remaining notes are on the crystal's structure and ground state.", "The gap in r²SCAN is typically 20 to 30% too narrow, by our tests."], "caution": "Some of these results are doubtful; see the notes after them.", "values": {"stable_charges": null, "transition_levels": null, "formation_energy_with_fermi_level_at_valence_band_top_eV": null, "formation_energy_with_fermi_level_in_mid_gap_eV": null}, "structure": {"cell": {"a": 20.539, "b": 5.798, "c": 5.722}, "sites": [["Sr", "4c", 0, 0.2468, 0.25], ["Sr", "8g", 0.1868, 0.2387, 0.25], ["Sn", "8g", 0.0985, 0.7489, 0.25], ["O", "4c", 0, 0.6836, 0.25], ["O", "8e", 0.0843, 0, 0], ["O", "8e", 0.3898, 0, 0], ["O", "8g", 0.197, 0.8036, 0.25]], "relaxed_in": "r²SCAN", "starting_structure": "a calculated one from the Materials Project"}, "ground_state": {"method": "r²SCAN", "program": "our DFT code", "energy_above_hull_meV_per_atom": 1, "magnetic_order": "none"}, "notes_on_the_results": {"notes": ["By its imaginary polar vibration the perfect crystal would distort at 0 K, and these numbers are for the undistorted form.", "Charges from +4 to −4 were calculated, in a supercell of 96 atoms whose images lie 11.6 Å apart. There, at one mean-value k-point, away from Γ, VASP relaxed 83 defect structures with PBEsol, and then, with r²SCAN, the best at each charge that the defect held. A relaxation stops, often at its first step in the second functional, once it is predicted to gain under 4 meV more in the first or 8 meV in the second, and that gain is counted. One that runs out of steps may have up to 50 meV left. The size correction (after Kumagai and Oba) uses a static permittivity taken as 13 to 33 by axis. In our DFT code's perturbation theory with r²SCAN a polar vibration is imaginary, at 55i cm⁻¹, so the crystal has no static permittivity of its own, and that vibration is taken as real and very soft.", "The band edges are HSE06's, by our DFT code, 4.1 eV apart. Aligned by the mean electrostatic potential, HSE06's valence-band top lies 0.80 eV below r²SCAN's, and its conduction-band bottom 0.13 eV above r²SCAN's, whose gap is 3.16 eV with the supercell's settings. These values leave out spin–orbit coupling, which hardly changes the ground state's gap. Unless it is said below, a deep level stays put while those edges move, so its depth changes by that edge's shift.", "The defect's levels aren't settled, since the perfect crystal itself gains by the distortion that the defect sets off.", "What follows is what came out all the same, and none of it is settled. Started from the distortion around one of the defect's states, the perfect supercell falls by 0.31 eV in PBEsol, and each state's energy may hold a gain of that kind. As the Fermi level rises through the gap, the defect's charge goes from +4 to +3, then 0, then −1, then −2, then −3, then −4. (+4/+3) lies 0.43 eV above the valence-band top and 3.66 eV below the conduction-band bottom. (+3/0) lies 1.26 eV above the valence-band top and 2.83 eV below the conduction-band bottom. It takes more than one electron at once (negative U), and there the charge +2 lies 0.56 eV higher and +1 lies 0.12 eV higher. (0/−1) lies 1.52 eV above the valence-band top and 2.57 eV below the conduction-band bottom. (−1/−2) lies 1.83 eV above the valence-band top and 2.26 eV below the conduction-band bottom. (−2/−3) lies 2.07 eV above the valence-band top and 2.02 eV below the conduction-band bottom. (−3/−4) lies 2.19 eV above the valence-band top and 1.90 eV below the conduction-band bottom.", "At a charge of −4, its 6 nearest O (at first 2.05 Å away) move by 0.1 to 0.3 Å outwards. At a charge of −3, with one unpaired electron and 74% of the atoms' spin on one O, its 6 nearest O (at first 2.05 Å away) move about 0.1 Å outwards. At a charge of −2, one O atom nearby moves 2.4 Å, and then has 1 O at 1.47 Å. At a charge of −1, with one unpaired electron and 74% of the atoms' spin on two O, one O atom nearby moves 2.3 Å, and then has 1 O at 1.36 Å. At a charge of 0, one O atom nearby moves 1.7 Å towards the site, and then has 2 O at 1.47 Å.", "At a charge of +2 it can rearrange, but the best such structure that was found misses being stable by 0.56 eV where it comes nearest: one O atom nearby moves 2.7 Å, into the empty site, and then has 2 O at 1.39 to 1.41 Å.", "Formation energy, not settled: 5.18 eV with the Fermi level in mid-gap (1.71 eV at the valence-band top and −2.84 eV at the conduction-band bottom), under the conditions of growth that favour the defect most, with a chemical potential, counted from the element at 0 K, of −4.12 eV for Sn, in equilibrium with O₂ gas at 1000 K and 1 bar, solid SrSnO₃ from the Materials Project and solid Sr₂SnO₄ from the Materials Project. Under the conditions that favour it least, it costs 4.12 eV more. Where the energy is below zero, the defect would form until it had moved the Fermi level. These energies put the crystal 1 meV per atom above its competing phases of other formulas, which is within the functional's error, so it is taken as level with them, which narrows the chemical potentials' range or fixes them.", "At a charge of −3 the defect can capture a hole from the valence-band top, which frees 2.07 eV. Its luminescence isn't settled, since its levels aren't, so these numbers are only for information. The atoms then rearrange, by 15.7 amu^½ Å in mass-weighted distance, and give 1.52 eV to phonons, so the emission peaks at 0.55 eV. Of that relaxation, 0.31 eV is the correction for the cell's size, mostly for the ions' polarisation beyond it. The motion and its forces are only those within the cell. An atom moves by 1.5 Å or more, so that distance is too long if a like site lies nearer. By the forces that set off that motion, the phonons' mean energy is 13 meV, and so the Huang–Rhys factor is 115. That makes the band 0.33 eV wide at half its height in the cold, and 0.67 eV at 300 K. The two states' parabolas cross 0.05 eV up, which is the classical barrier to capture without light. Any error in HSE06's gap passes into these energies.", "At a charge of 0 at least one starting structure didn't settle, or rearranged the whole cell, and is left out. At a charge of −2 or above, the vacancy's holes can bond the anions around it in many ways. So further starting structures brought those anions together, or moved one towards the empty site. The most promising new structures, if any, were also relaxed in r²SCAN, and count where it finds them clearly lower. A still lower one isn't ruled out."]}, "run_times": {"this_property": ["Our DFT code, r²SCAN single point (24 atoms, 32 k-points): 8 s on 4 vCPUs (Intel Xeon 6975P-C).", "Our DFT code, HSE06 single point with band energies (24 atoms, 20 k-points, bands at 2 k-points): 2.1 min on 16 vCPUs (Intel Xeon).", "Our DFT code, r²SCAN single point with band energies (24 atoms, 75 k-points, bands at 4 k-points): 17 s on 4 vCPUs (AMD EPYC 9R45).", "Our DFT code, r²SCAN DFPT Γ-point phonons, permittivity and Born charges with their ground state (24 atoms, 32 k-points, further k-points of its own for the field's response): 40 s on 16 vCPUs (AMD EPYC).", "pydefect, finite-size charge corrections, 79 runs: 2 to 4 s each on 4 vCPUs, summing to 3.4 min.", "Its runs, timed or not, include those on the perfect crystal, and any on an element, but not those behind its hull of competing phases."]}}